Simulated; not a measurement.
{"material": "amorphous Ga₂Hf₂O₇ on GaN", "family": "amorphous insulators on GaN and silicon carbide", "design": {"channel": "GaN", "host": "Hf", "guest": "Ga", "share": 0.5, "nitrogen": 0}, "what": "one cell of amorphous Ga₂Hf₂O₇", "formula": "Ga20Hf20O70", "method": "Quenched from the melt with the learned potential PET-MAD, which also gave the vibrations, and relaxed with its cell in r²SCAN (our DFT code). The gap with vibrations is from one snapshot, so its difference from the gap at rest is noisy. A gap is at Γ. It passes over one filled level for every 20 anions, and up to as many empty ones that are spread over fewer than ten atoms. The optical permittivity is from r²SCAN in VASP.", "check_against_measurements": {"summary": "Barriers for holes were compared with 18 photoemission values from three groups, mostly of simple oxides on GaN. A change of insulator within one group's values was 0.63 eV off, against 1.03 eV for predicting no change, but among the metal oxides alone it was hardly better than predicting no change. Barriers for electrons failed the same check (1.6 eV off, no better than no change), and oxynitrides, the interface's own dipole and the other properties are unchecked.", "properties": {"barrier for holes": {"bar": "missed, with an error in a change of 0.63 eV, where 0.5 was allowed and predicting no change gives 1.03", "least_change_taken_as_resolved": "0.65 eV"}}, "failed": {"barrier for electrons": "an error in a change of 1.63 eV, against a bar of 0.50 and 1.60 for predicting no change"}}, "known_limit": "Against 12 measured cases on GaN and SiC, ten of this method's conduction edges were within about 0.8 eV, as often high as low. MgO's was about 3 eV too low, and that of an oxide of Al and Ti 1.5 eV too high. So a change in the barrier for electrons between insulators was no better than predicting none.", "caveats": ["By our own rule, a cell is partly crystallised if its cations' strongest Bragg peak is over half a perfect crystal's. Glassy ones have 0.15 to 0.4 of it, and some lie between.", "The hybrid's gaps of these glasses can miss those of real films by about 2 eV either way. Silica's is 9.9 eV against a measured 8.9 (Afanas'ev and Stesmans, 2000), and MgO's barriers on GaN are 2.3 eV for holes and 0.1 for electrons, against a measured 1.2 and 2.8 (Supardan and colleagues, 2019)."], "quench_ps": 14.7, "partly_crystallised": false, "density_g_cm3": 7.342, "optical_permittivity_zz": 3.841, "gap_ev": {"r2scan": 3.725, "hse06": 4.812, "dielectric_dependent_pbe0": 5.654, "dielectric_dependent_pbe0_with_vibrations": 5.465}, "cations": {"Ga": {"anions_around": 4.25, "median_bond_angstrom": 1.866}, "Hf": {"anions_around": 6.5, "median_bond_angstrom": 2.118}}, "largest_force_left_ev_angstrom": 0.029, "structure_from_learned_potential": {"lattice_angstrom": [[11.137, 0.0, 0.0], [0.0, 11.137, 0.0], [0.0, 0.0, 11.137]], "sites_fractional": [["Ga", 0.7703, 0.9837, 0.5954], ["O", 0.4082, 0.1975, 0.8435], ["O", 0.8187, 0.0509, 0.4503], ["Ga", 0.3744, 0.9161, 0.8234], ["O", 0.8882, 0.3488, 0.4229], ["O", 0.9249, 0.5713, 0.2871], ["O", 0.791, 0.8192, 0.6171], ["Hf", 0.474, 0.4097, 0.4467], ["O", 0.7683, 0.6779, 0.8515], ["O", 0.2628, 0.9982, 0.9125], ["O", 0.2015, 0.588, 0.275], ["O", 0.5432, 0.7778, 0.6434], ["O", 0.6633, 0.4062, 0.4513], ["O", 0.8297, 0.1279, 0.0072], ["Hf", 0.2059, 0.1397, 0.5187], ["Ga", 0.4176, 0.2132, 0.0073], ["Hf", 0.5738, 0.6215, 0.1935], ["O", 0.6168, 0.0435, 0.596], ["Ga", 0.1511, 0.9733, 0.2898], ["Hf", 0.1957, 0.4388, 0.6552], ["O", 0.6874, 0.9221, 0.9374], ["Ga", 0.6901, 0.0422, 0.0412], ["Ga", 0.8476, 0.9761, 0.3021], ["O", 0.2193, 0.7456, 0.9376], ["Hf", 0.1413, 0.9061, 0.0189], ["O", 0.0295, 0.2117, 0.8481], ["O", 0.5021, 0.7851, 0.2258], ["O", 0.7679, 0.2895, 0.2191], ["O", 0.0242, 0.9316, 0.8972], ["Hf", 0.8987, 0.6941, 0.6944], ["Hf", 0.1759, 0.2114, 0.152], ["O", 0.1769, 0.7411, 0.4308], ["O", 0.4575, 0.5467, 0.3171], ["O", 0.941, 0.5366, 0.004], ["Ga", 0.8866, 0.2137, 0.1344], ["Ga", 0.2635, 0.4951, 0.1516], ["O", 0.3659, 0.2483, 0.4543], ["Hf", 0.3968, 0.6507, 0.6316], ["O", 0.248, 0.8589, 0.2213], ["O", 0.3539, 0.1288, 0.136], ["O", 0.0246, 0.6738, 0.8285], ["Hf", 0.7675, 0.5356, 0.9681], ["Ga", 0.9608, 0.3607, 0.5808], ["O", 0.9759, 0.6541, 0.5428], ["O", 0.2164, 0.6151, 0.676], ["Ga", 0.0692, 0.6432, 0.9898], ["Ga", 0.9157, 0.1825, 0.4191], ["Hf", 0.3247, 0.7189, 0.3073], ["Hf", 0.5346, 0.1629, 0.714], ["O", 0.7081, 0.9815, 0.2045], ["Ga", 0.1579, 0.8705, 0.5295], ["O", 0.6807, 0.4706, 0.144], ["O", 0.2316, 0.2404, 0.99], ["Hf", 0.0651, 0.5932, 0.4062], ["Hf", 0.6652, 0.6997, 0.5233], ["Ga", 0.5864, 0.9094, 0.2898], ["O", 0.2192, 0.1299, 0.3247], ["Hf", 0.4756, 0.9219, 0.5432], ["O", 0.8162, 0.3061, 0.6627], ["O", 0.0595, 0.8398, 0.6648], ["O", 0.0302, 0.7621, 0.0947], ["O", 0.1548, 0.0629, 0.6888], ["O", 0.635, 0.8585, 0.4388], ["O", 0.4042, 0.7531, 0.47], ["O", 0.1049, 0.0339, 0.138], ["O", 0.521, 0.3026, 0.285], ["O", 0.4797, 0.372, 0.0277], ["O", 0.6498, 0.4545, 0.8265], ["O", 0.2955, 0.9732, 0.513], ["O", 0.873, 0.0513, 0.7111], ["O", 0.9362, 0.1195, 0.2657], ["O", 0.2535, 0.2593, 0.6462], ["Hf", 0.2185, 0.1886, 0.8135], ["O", 0.6871, 0.6221, 0.3473], ["O", 0.2683, 0.3481, 0.2189], ["Hf", 0.7781, 0.4527, 0.3198], ["Hf", 0.8406, 0.2044, 0.8274], ["O", 0.551, 0.5586, 0.5739], ["O", 0.5331, 0.3184, 0.6235], ["O", 0.8491, 0.3633, 0.9154], ["O", 0.1642, 0.5078, 0.0187], ["O", 0.775, 0.58, 0.6199], ["O", 0.3427, 0.4899, 0.5472], ["O", 0.579, 0.1639, 0.0696], ["O", 0.5785, 0.6175, 0.9938], ["O", 0.0219, 0.2983, 0.0957], ["O", 0.4693, 0.8134, 0.9161], ["O", 0.0342, 0.2097, 0.53], ["Ga", 0.6428, 0.7699, 0.9258], ["Ga", 0.1644, 0.7416, 0.7672], ["O", 0.4054, 0.5778, 0.8243], ["O", 0.377, 0.6187, 0.1132], ["O", 0.7551, 0.6848, 0.1066], ["O", 0.078, 0.9851, 0.4374], ["Ga", 0.5083, 0.4789, 0.9052], ["O", 0.4829, 0.0147, 0.3655], ["Ga", 0.6121, 0.3115, 0.1446], ["Ga", 0.8944, 0.7162, 0.1889], ["Hf", 0.6794, 0.4256, 0.6455], ["Ga", 0.021, 0.9878, 0.7454], ["O", 0.2015, 0.3783, 0.8247], ["O", 0.3098, 0.8085, 0.7122], ["O", 0.0144, 0.439, 0.7182], ["O", 0.6661, 0.1716, 0.8229], ["Ga", 0.3758, 0.682, 0.9577], ["O", 0.0975, 0.4427, 0.4967], ["O", 0.9138, 0.8323, 0.3009], ["Hf", 0.0429, 0.3863, 0.9243], ["Hf", 0.409, 0.1642, 0.3031], ["O", 0.4323, 0.011, 0.7043]]}, "structure_after_r2scan": {"lattice_angstrom": [[11.348, 0.234, 0.119], [0.234, 11.059, 0.131], [0.119, 0.131, 10.973]], "sites_fractional": [["Ga", 0.7751, 0.9655, 0.6149], ["O", 0.4034, 0.2026, 0.8448], ["O", 0.83, 0.0333, 0.4689], ["Ga", 0.3733, 0.9183, 0.8251], ["O", 0.887, 0.331, 0.4143], ["O", 0.9172, 0.5661, 0.2805], ["O", 0.7859, 0.7984, 0.6227], ["Hf", 0.4753, 0.4058, 0.4483], ["O", 0.7665, 0.6681, 0.8463], ["O", 0.2626, 0.0, 0.9186], ["O", 0.2015, 0.5973, 0.2757], ["O", 0.5398, 0.774, 0.6431], ["O", 0.6609, 0.3979, 0.446], ["O", 0.8321, 0.1214, 0.0101], ["Hf", 0.2145, 0.1473, 0.5209], ["Ga", 0.4443, 0.207, 0.0026], ["Hf", 0.5721, 0.6202, 0.1942], ["O", 0.6224, 0.0306, 0.6067], ["Ga", 0.1616, 0.9809, 0.2905], ["Hf", 0.1817, 0.4549, 0.6368], ["O", 0.6798, 0.9225, 0.9323], ["Ga", 0.7012, 0.0315, 0.0442], ["Ga", 0.8452, 0.9579, 0.3191], ["O", 0.2162, 0.7446, 0.9416], ["Hf", 0.1455, 0.9085, 0.0264], ["O", 0.0225, 0.2138, 0.8448], ["O", 0.5, 0.7867, 0.2216], ["O", 0.7648, 0.2795, 0.219], ["O", 0.0292, 0.9404, 0.9069], ["Hf", 0.9041, 0.6552, 0.6927], ["Hf", 0.1769, 0.221, 0.1543], ["O", 0.1777, 0.7562, 0.4225], ["O", 0.4545, 0.5513, 0.3205], ["O", 0.9361, 0.5395, 0.0049], ["Ga", 0.887, 0.1969, 0.1428], ["Ga", 0.2614, 0.5002, 0.1536], ["O", 0.3717, 0.2449, 0.4539], ["Hf", 0.3967, 0.6493, 0.6341], ["O", 0.2501, 0.8623, 0.2108], ["O", 0.3517, 0.1427, 0.1225], ["O", 0.0259, 0.6781, 0.8274], ["Hf", 0.7666, 0.528, 0.9684], ["Ga", 0.9556, 0.3705, 0.563], ["O", 0.9842, 0.6832, 0.5391], ["O", 0.2162, 0.6234, 0.672], ["Ga", 0.0632, 0.6448, 0.9901], ["Ga", 0.9307, 0.1589, 0.4313], ["Hf", 0.3261, 0.7192, 0.3086], ["Hf", 0.5391, 0.1569, 0.7164], ["O", 0.7176, 0.9646, 0.2074], ["Ga", 0.1645, 0.8786, 0.5301], ["O", 0.6846, 0.4691, 0.1451], ["O", 0.1977, 0.262, 0.9845], ["Hf", 0.0518, 0.6237, 0.3889], ["Hf", 0.6658, 0.6948, 0.5249], ["Ga", 0.5855, 0.9052, 0.2844], ["O", 0.2287, 0.1337, 0.3241], ["Hf", 0.4773, 0.9211, 0.5433], ["O", 0.8239, 0.3042, 0.6619], ["O", 0.0757, 0.8565, 0.6688], ["O", 0.0222, 0.7623, 0.0986], ["O", 0.1601, 0.0753, 0.6939], ["O", 0.6332, 0.8545, 0.4359], ["O", 0.4015, 0.7556, 0.4712], ["O", 0.1106, 0.0461, 0.1403], ["O", 0.5195, 0.307, 0.2818], ["O", 0.4979, 0.3647, 0.0232], ["O", 0.6551, 0.451, 0.8212], ["O", 0.2988, 0.9758, 0.5128], ["O", 0.8743, 0.0458, 0.7206], ["O", 0.9286, 0.0975, 0.2735], ["O", 0.2501, 0.2749, 0.642], ["Hf", 0.2146, 0.2037, 0.8113], ["O", 0.6827, 0.6175, 0.3438], ["O", 0.2719, 0.3505, 0.2218], ["Hf", 0.7794, 0.4442, 0.3164], ["Hf", 0.8416, 0.2043, 0.8278], ["O", 0.5516, 0.5538, 0.5784], ["O", 0.5359, 0.3114, 0.622], ["O", 0.8492, 0.3606, 0.9247], ["O", 0.1552, 0.5059, 0.0287], ["O", 0.7809, 0.5603, 0.5952], ["O", 0.3429, 0.4908, 0.5476], ["O", 0.5842, 0.1508, 0.0837], ["O", 0.5808, 0.612, 0.9921], ["O", 0.0109, 0.2963, 0.1188], ["O", 0.4704, 0.8133, 0.919], ["O", 0.0432, 0.2193, 0.5297], ["Ga", 0.6468, 0.7666, 0.9303], ["Ga", 0.164, 0.7482, 0.7699], ["O", 0.4056, 0.5764, 0.8262], ["O", 0.3772, 0.6157, 0.1111], ["O", 0.7447, 0.6933, 0.0992], ["O", 0.0829, 0.9992, 0.4376], ["Ga", 0.5166, 0.4812, 0.9028], ["O", 0.4846, 0.0175, 0.359], ["Ga", 0.6185, 0.3077, 0.1449], ["Ga", 0.8821, 0.7133, 0.1816], ["Hf", 0.6796, 0.4166, 0.6397], ["Ga", 0.0289, 0.9971, 0.7522], ["O", 0.1668, 0.3935, 0.8104], ["O", 0.3147, 0.8066, 0.7207], ["O", 0.9881, 0.4766, 0.6883], ["O", 0.6662, 0.1755, 0.8254], ["Ga", 0.3745, 0.6858, 0.9556], ["O", 0.0872, 0.4642, 0.477], ["O", 0.9081, 0.8074, 0.3132], ["Hf", 0.0379, 0.3801, 0.9455], ["Hf", 0.4108, 0.1709, 0.2937], ["O", 0.428, 0.0163, 0.7026]]}, "run_times": ["r²SCAN and HSE06 on the channel's crystal in our DFT code (4 atoms): 11 s on 16 vCPUs (Intel Xeon).", "melt, quench and vibrations of the glass with PET-MAD, 6 runs (110 atoms): 1,076 to 1,685 s each on 4 vCPUs (Intel Xeon).", "r²SCAN relaxation of the glass in our DFT code, 6 runs (110 atoms): 216 to 539 s each on 16 vCPUs (AMD EPYC).", "levels of the glass in our DFT code, once with HSE06 and twice with dielectric-dependent PBE0, 6 runs (110 atoms): 463 to 854 s each on 16 vCPUs (AMD EPYC, Intel Xeon).", "melt and quench of the insulator on the channel with PET-MAD, 10 runs (287 atoms): 1,019 to 2,301 s each on 16 vCPUs (AMD EPYC).", "r²SCAN relaxation of the stack in our DFT code, 10 runs (377 atoms): 368 to 725 s each on 16 vCPUs (AMD EPYC, Intel Xeon)."]}